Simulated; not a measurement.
{"formula": "VNi3Ir", "space_group": "Cm", "property": "relaxed structure and formation energy", "method": {"name": "r²SCAN", "program": "dft", "known_error": "On magnetic metals in our tests, it missed measured formation enthalpies by 0.08 eV per atom and volumes by 2% on average. Its competing phases and elements may have used any of our builds. Put on one zero, their energies agreed within 0.13 meV per atom in nine of ten, but about one magnetic run in fifty ended in another state."}, "notes": ["A learned potential took the relaxation's first steps, and DFT finished it. No distortion of lower symmetry was looked for, except any that an order of spins or orbitals brings, so the crystal may be unstable against one.", "The values with spin–orbit coupling rest on a further run, with no atom moved and the spins started along c. All the others leave it out.", "The hull is built from a list of measured and predicted phases of these elements, in the same method. Most of those were relaxed by a learned potential and then loosely by DFT, which in a few left the potential's cell as it was.", "In our tests the cohesive energies of 22 transition metals missed by 0.4 eV per atom on average, and a compound carries its elements' errors in proportion.", "The states at the Fermi level are averaged over about 0.1 eV.", "A label such as Ni1 counts that element's sites, in the structure's order.", "The formation energy is relative to bcc V, ferromagnetic fcc Ni and fcc Ir.", "Our list of phases has no other structure of this formula, so none was compared.", "r²SCAN can give a metal moments that are too large, or that the real one lacks, and can choose the wrong order."], "structure": {"cell": {"a": 8.013, "b": 3.59, "c": 5.657, "beta": 133.85}, "sites": [["V", "2a", 0, 0, 0], ["Ni", "2a", 0.1911, 0, 0.5831], ["Ni", "2a", 0.4017, 0, 0.208], ["Ni", "2a", 0.7966, 0, 0.4], ["Ir", "2a", 0.5979, 0, 0.8036]], "relaxed_in": "r²SCAN", "before_relaxation": {"source": "a calculated one from the Alexandria database", "space_group": "Cm", "cell": {"a": 8.129, "b": 3.631, "c": 5.735, "beta": 134.59}, "sites": [["V", "2a", 0, 0, 0], ["Ni", "2a", 0.1921, 0, 0.5867], ["Ni", "2a", 0.4005, 0, 0.206], ["Ni", "2a", 0.7973, 0, 0.3984], ["Ir", "2a", 0.5965, 0, 0.8023]]}}, "values": {"formation_energy_eV_per_atom": -0.211, "energy_above_hull_meV_per_atom": 56, "cohesive_energy_eV_per_atom": 5.36, "band_gap_eV": 0.0, "states_at_fermi_level_per_eV_per_atom": 1.06, "unenhanced_sommerfeld_coefficient_mJ_per_K2_per_mol_of_atoms": 2.49, "density_g_per_cm3": 11.86, "volume_Å3_per_atom": 11.74, "magnetic_order": "ferromagnetic", "kind_of_order_is_decided_in_this_method": true, "net_moment_μB_per_formula_unit": 1.55, "formation_energy_with_spin_orbit_eV_per_atom": -0.215, "band_gap_with_spin_orbit_eV": 0.0, "states_at_fermi_level_with_spin_orbit_per_eV_per_atom": 1.08, "dimensions_of_bonding": 3, "is_polar": true, "nearest_neighbours_Å": {"Ni–Ni": 2.49, "V–Ni": 2.5, "V–Ir": 2.51}, "neighbours": {"V": "9 Ni at 2.50 to 2.61 Å and 3 Ir (2 at 2.51 and 1 at 2.58 Å) [cuboctahedron]", "Ni1": "6 Ni at 2.49 to 2.66 Å, 3 V (1 at 2.50 and 2 at 2.61 Å) and 3 Ir (1 at 2.56 and 2 at 2.57 Å) [cuboctahedron]", "Ni2": "6 Ni at 2.51 to 2.66 Å, 3 Ir (1 at 2.55 and 2 at 2.58 Å) and 3 V at 2.55 Å [cuboctahedron]", "Ni3": "6 Ni at 2.49 to 2.56 Å, 3 Ir (1 at 2.54 and 2 at 2.57 Å) and 3 V (1 at 2.55 and 2 at 2.56 Å) [cuboctahedron]", "Ir": "3 V (2 at 2.51 and 1 at 2.58 Å) and 9 Ni at 2.54 to 2.58 Å [cuboctahedron]"}, "shortest_distances_of_other_pairs_Å": {"V–V": 3.59, "Ir–Ir": 3.59}, "lowest_mixture_of_other_formulas": [{"formula": "VNi3", "space_group": "I4/mmm", "share_of_atoms": 0.533, "formation_energy_eV_per_atom": -0.223, "structure_is_from": "the Materials Project"}, {"formula": "VIr3", "space_group": "P6_3/mmc", "share_of_atoms": 0.267, "formation_energy_eV_per_atom": -0.554, "structure_is_from": "the Materials Project"}, {"formula": "Ni", "share_of_atoms": 0.2}], "energy_above_that_mixture_meV_per_atom": 56}, "notes_on_the_results": {"notes": ["The VIr₃ in the mixture lies 19 meV per atom below a measured form, which is in space group Pm-3m (COD 1538096)."]}, "run_times": {"relaxation_and_ground_state": ["The learned potential PET-OMat, first guess at the structure, which DFT may not use (5 atoms): 7 s on 4 vCPUs (AMD EPYC).", "r²SCAN single point, 10 runs (5 atoms): from 14 s (160 k-points, spin-polarised) to 39 s (768 k-points, spin-polarised, light settings) on 4 vCPUs (AMD EPYC), summing to 4.5 min.", "r²SCAN single point, 11 runs (spin-polarised): from 18 s to 41 s (both of those: 10 atoms, 384 k-points, light settings) on 16 vCPUs (AMD EPYC), summing to 5.0 min.", "r²SCAN relaxation, 3 runs (spin-polarised, 5 steps): from 13 s (5 atoms, 640 k-points) to 29 s (10 atoms, 384 k-points) on 16 vCPUs (AMD EPYC), summing to 69 s.", "r²SCAN single point, 16 runs (spin-polarised, light settings): from 60 s (10 atoms, 384 k-points) to 10 min (20 atoms, 192 k-points) on 16 vCPUs (AMD EPYC), summing to 75 min.", "r²SCAN single point, 2 runs (10 atoms, 384 k-points, spin-polarised, light settings): 5.0 to 5.4 min each on 32 vCPUs (AMD EPYC).", "r²SCAN single point with band energies, 2 runs (5 atoms, 1,568 k-points, bands at 469 k-points, spin-polarised): 32 to 34 s each on 16 vCPUs (AMD EPYC).", "r²SCAN single point with density of states (5 atoms, 375 k-points, 3,000-point k-mesh for the density of states, spin-polarised): 19 s on 16 vCPUs (AMD EPYC).", "r²SCAN+SOC single point with density of states (5 atoms, 375 k-points, 3,000-point k-mesh for the density of states): 70 s on 16 vCPUs (AMD EPYC).", "Together these used 28 vCPU-hours."]}}